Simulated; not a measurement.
{"formula": "YNi2Al5", "space_group": "I4/mmm", "property": "relaxed structure and formation energy", "method": {"name": "r²SCAN", "program": "dft", "known_error": "On alloys and other crystals with few anions or none in our tests, it missed measured formation enthalpies by 0.05 eV per atom and volumes by 1.5% on average. Its competing phases and elements may have used any of our builds. Put on one zero, their energies agreed within 0.13 meV per atom in nine of ten, but about one magnetic run in fifty ended in another state."}, "notes": ["A learned potential took the relaxation's first steps, and DFT finished it. No distortion of lower symmetry was looked for, except any that an order of spins or orbitals brings, so the crystal may be unstable against one.", "The hull is built from a list of measured and predicted phases of these elements, in the same method. Most of those were relaxed by a learned potential and then loosely by DFT, which in a few left the potential's cell as it was.", "In our tests the cohesive energies of 22 transition metals missed by 0.4 eV per atom on average, and a compound carries its elements' errors in proportion.", "The states at the Fermi level are averaged over about 0.1 eV.", "A label such as Al1 counts that element's sites, in the structure's order.", "The formation energy is relative to hcp Y (ferromagnetic in r²SCAN, unlike the real metal; the moments lower that metal by about 40 meV per Y atom), ferromagnetic fcc Ni and fcc Al."], "structure": {"cell": {"a": 4.09, "c": 14.851}, "sites": [["Y", "2a", 0, 0, 0], ["Ni", "4e", 0, 0, 0.2376], ["Al", "2b", 0, 0, 0.5], ["Al", "8g", 0, 0.5, 0.1529]], "relaxed_in": "r²SCAN", "before_relaxation": {"source": "a calculated one from the Alexandria database", "space_group": "I4/mmm", "cell": {"a": 4.115, "c": 14.961}, "sites": [["Y", "2a", 0, 0, 0], ["Ni", "4e", 0, 0, 0.2373], ["Al", "2b", 0, 0, 0.5], ["Al", "8g", 0, 0.5, 0.1521]]}}, "values": {"formation_energy_eV_per_atom": -0.535, "energy_above_hull_meV_per_atom": 83, "cohesive_energy_eV_per_atom": 4.46, "band_gap_eV": 0.0, "states_at_fermi_level_per_eV_per_atom": 0.35, "unenhanced_sommerfeld_coefficient_mJ_per_K2_per_mol_of_atoms": 0.82, "density_g_per_cm3": 4.56, "volume_Å3_per_atom": 15.53, "magnetic_order": "none", "dimensions_of_bonding": 3, "is_polar": false, "nearest_neighbours_Å": {"Ni–Al": 2.4, "Y–Al": 2.89}, "neighbours": {"Y": "12 Al (4 at 2.89 and 8 at 3.06 Å) [cuboctahedron]", "Ni": "8 Al (4 at 2.40 and 4 at 2.61 Å)", "Al1": "4 Y at 2.89 Å and 8 Al at 3.06 Å [cuboctahedron]", "Al2": "4 Ni (2 at 2.40 and 2 at 2.61 Å), 7 Al (1 at 2.88, 4 at 2.89 and 2 at 3.06 Å) and 2 Y at 3.06 Å"}, "shortest_distances_of_other_pairs_Å": {"Ni–Ni": 2.92, "Y–Ni": 3.53}, "lowest_mixture_of_other_formulas": [{"formula": "Ni2Al3", "space_group": "P-3m1", "share_of_atoms": 0.625, "formation_energy_eV_per_atom": -0.64, "structure_is_from": "the Materials Project"}, {"formula": "YAl2", "space_group": "Fd-3m", "share_of_atoms": 0.375, "formation_energy_eV_per_atom": -0.581, "structure_is_from": "the Materials Project"}], "energy_above_that_mixture_meV_per_atom": 83}, "notes_on_the_results": {"notes": ["Another structure of this formula, one built by analogy with a form of CeNi₂Al₅, in space group Immm, lies 72 meV per atom below the crystal. That structure has a formation energy of −0.607 eV per atom and 16.1 Å³ per atom, and is listed with 8 atoms in its primitive cell. On its own mesh of k-points, that structure's gap is zero in r²SCAN.", "No lower state came from starting with parallel or opposed spins."]}, "run_times": {"relaxation_and_ground_state": ["The learned potential PET-OMat, first guess at the structure, which DFT may not use (8 atoms): 9 s on 4 vCPUs (Intel Xeon).", "r²SCAN single point, 10 runs: from 7 s (8 atoms, 243 k-points, light settings) to 34 s (16 atoms, 144 k-points, spin-polarised, light settings) on 4 vCPUs (Intel Xeon), summing to 2.5 min.", "r²SCAN single point, 2 runs (16 atoms, 144 k-points, spin-polarised, light settings): 5 to 11 s each on 16 vCPUs (AMD EPYC).", "r²SCAN relaxation (8 atoms, 400 k-points, 6 steps): 13 s on 4 vCPUs (Intel Xeon).", "r²SCAN single point with band energies (8 atoms, 400 k-points, bands at 172 k-points): 20 s on 4 vCPUs (Intel Xeon).", "Together these used 17 vCPU-minutes."]}}